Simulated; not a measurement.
{"formula": "PdAgAu2Sn6", "space_group": "P2_1/c", "property": "Mössbauer parameters", "of": {"nucleus": "197Au"}, "method": {"name": "r²SCAN", "program": "dft", "known_error": "Those of linear gold(I) were 11 to 38% too small, and those of square-planar gold(III) up to 1.9 mm/s off, most of all where the measured one is near zero."}, "notes": ["Spin–orbit coupling is left out, which can move the gradients at and beside Au and Sn. In our tests it moved some heavy elements' by next to nothing, and Bi's in Bi₂Se₃ by over half.", "The line was fitted to shifts from −1.47 to +2.45 mm/s, so one outside that range may be further off.", "The remaining notes are on the crystal's structure and ground state.", "r²SCAN puts grey tin, the reference for Sn, about 0.1 eV per atom too far below white tin, the metal (against the real difference in Mehl et al., arXiv:2010.07168). So a metal's formation energy can be about 0.1 eV too high for each Sn atom, as our fit to measured intermetallics also finds, with a wide scatter. That changes its energy above the hull only where elemental Sn is a competing phase."], "values": {"sites": {"Au": {"isomer_shift_mm_per_s": null, "quadrupole_splitting_mm_per_s": 1.23, "Vzz_1e21_V_per_m2": 11.6, "asymmetry": 0.16, "Vzz_axis": "at 86° to its shortest bond (to Sn)"}}}, "structure": {"cell": {"a": 7.138, "b": 6.543, "c": 12.002, "beta": 124.46}, "sites": [["Pd", "2a", 0, 0, 0], ["Ag", "2d", 0.5, 0, 0.5], ["Au", "4e", 0.2118, 0.2109, 0.7361], ["Sn", "4e", 0.0697, 0.1386, 0.4151], ["Sn", "4e", 0.2492, 0.6156, 0.4016], ["Sn", "4e", 0.3959, 0.5922, 0.7394]], "relaxed_in": "r²SCAN", "starting_structure": "a calculated one from the Alexandria database"}, "ground_state": {"method": "r²SCAN", "program": "dft", "energy_above_hull_meV_per_atom": 85, "magnetic_order": "none"}, "notes_on_the_results": {"notes": ["The parameters are for atoms at rest. Velocities are for the γ ray of 77.3 keV. The splitting has the sign of eQVzz, for the ground level's tabulated quadrupole moment Q of +547 mb (Stone, IAEA, INDC(NDS)-0833, 2021).", "At Au the isomer shift comes out as +2.88 mm/s.", "By Löwdin's projections in the DFT code, Au's d orbitals hold 9.62 electrons, and dxy + dx²−y² − (dxz + dyz)/2 − dz² is −0.06, with z along the axis of Vzz. These counts move charge from anions to cations, so they compare only between sites with like neighbours, and to about 0.03 electron. A positive imbalance makes Vzz more positive, but uneven p orbitals, which aren't counted, often outweigh it.", "The isomer shift is against a source in Pt, from the density at the nucleus by a straight line that is fitted to the measured shifts of 12 sites. It misses those by nearly a fifth of their range, so the shift isn't given as a value."]}, "run_times": {"this_property": ["r²SCAN single point with electric field gradients (20 atoms, 420 k-points): 70 s on 16 vCPUs (Intel Xeon).", "r²SCAN single point with electric field gradients on a coarser k-mesh as a check (20 atoms, 200 k-points): 98 s on 16 vCPUs (Intel Xeon).", "r²SCAN single point (20 atoms, 200 k-points): 57 s on 16 vCPUs (Intel Xeon).", "Together these used 60 vCPU-minutes."]}}